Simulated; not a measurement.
{"title": "GaCH₃(g) → GaCH₃*, on AlAs(110)", "sort": "adsorption of a growth species", "process": "epitaxy on AlAs from the vapour, or its doping, pretreatment or contamination", "equation": "GaCH₃(g) → GaCH₃*", "surface": "AlAs(110): unreconstructed, and the face of cleavage rather than the usual one of growth. It is clean. In the equation, * marks a group on the surface.", "molecules": ["monomethylgallium"], "series": [{"series": "adsorption of a growth species, as the crystal changes (reaction: GaCH₃(g) → GaCH₃*; face: (110); cover: none)", "what_changes": "the crystal", "here": "AlAs"}, {"series": "adsorption of a growth species, as the reaction changes (crystal: AlAs; face: (110); cover: none)", "what_changes": "the reaction", "here": "GaCH₃(g) → GaCH₃*"}, {"series": "adsorption of a growth species, as the face changes (reaction: GaCH₃(g) → GaCH₃*; crystal: AlAs; cover: none)", "what_changes": "the face", "here": "(110)"}], "method": {"slab": "The slab has 5 atomic layers, and was built at the bulk's r²SCAN+rVV10 lattice constants. Its lowest layer is held, as is the underside's ending of H. The top's reconstruction and cover were chosen, and weren't tested against others. For this record DFT relaxed all but the 24 held atoms of the slab's 72 (Al₃₀As₃₀H₁₂), in a periodic cell of 12.02 by 11.33 Å at 90° (1.36 nm²) that is 27.5 Å high.", "dft": "Plane-wave PAW DFT in our DFT code, with a cutoff of 510 eV (around which the plane waves fade out), a 2×2 mesh of k-points shifted from Γ by 0.5 and 0.5 of a step, Gaussian smearing of 0.02 eV and a dipole correction. Each gas is one molecule in a box, at the same cutoff. Structures were converged on r²SCAN+rVV10's own forces, to 0.03 eV/Å unless a doubt says otherwise, by our optimiser, in which a learned potential only chooses the next point. Each energy is then a single point with a search for lower electronic states, magnetic ones included. The values in HSE06-D3(BJ), rev-vdW-DF2, RPBE and ωB97M-V are such single points on r²SCAN+rVV10's structures, and not those methods' own minima or saddles. RPBE has no dispersion term, so can put a state that dispersion binds, as it does a large adsorbed molecule, far too high.", "search": "Where a state's sites or forms were searched, that was done with the potential PET-MAD (PET-MAD-S 1.6, learned from r²SCAN without spin), with D3(BJ) added. DFT relaxed the lowest few, and its lowest is given, passing over any that were seen to have split or swapped atoms. A lower form may exist."}, "known_errors": ["This sort of step hasn't been checked against measurements. Where 17 of our saddles' energies from the gas were set against experiments, mostly for small molecules on silicon and metals, r²SCAN+rVV10 was off by 0.38 eV on average (70% of their mean size), and too low in 16. On the same structures the error was 0.30 eV (55%) in rev-vdW-DF2, 0.28 eV (51%) in RPBE.", "On our structures, mostly of non-metals, VASP's single points repeated 133 of r²SCAN+rVV10's barriers to 0.008 eV on average (1% of their mean size), and 159 reaction energies to 0.012 eV (1%). A finer k-mesh moved such values by under 0.01 eV on average (under 1%), and by 0.17 eV at most.", "Energies are electronic ones, extrapolated to no smearing, with no zero-point, thermal or entropy terms and no spin–orbit coupling. They hold for this slab and coverage, and the slab's size wasn't varied for this case."], "values": [{"quantity": "adsorption energy", "definition": "The energy with the molecule in the lowest place that was found, less that of the surface and the molecule apart, so it's negative where it binds. No path from the gas was calculated.", "eV": {"r²SCAN+rVV10": -1.95, "HSE06-D3(BJ)": -2.0, "rev-vdW-DF2": -1.67, "RPBE": -1.22, "ωB97M-V": -1.66}, "agreement": "The slab's 4 methods with dispersion agree on the sign, and span 0.34 eV, or 17% of r²SCAN+rVV10's value. RPBE, without dispersion, has the same sign as r²SCAN+rVV10."}], "states": {"about": "All of these are r²SCAN+rVV10's, unless a key names another method. An atom's number is its place in the cell, and a bonded neighbour is any atom within about 1.3 times the sum of the covalent radii, which at a saddle can be a mere contact. A slab's gap and edges are those of the whole thin slab at its k-points, surface states and underside included, so they aren't the material's own. Those points omit Γ, so they can overstate even the slab's gap, and serve only to compare states. Where a molecule has no bound empty level, its LUMO is a state of its box. The dipole is the whole cell's, and is positive where its positive end is on top.", "each": [{"state": "the surface", "formula": "Al₃₀As₃₀H₁₂", "forms_relaxed_by_dft": 1, "gap_eV": {"r²SCAN+rVV10": 1.86, "HSE06-D3(BJ)": 2.21}, "band_edges_from_the_vacuum_eV": {"r²SCAN+rVV10": {"highest_filled": -5.8, "lowest_empty": -3.95}, "HSE06-D3(BJ)": {"highest_filled": -6.0, "lowest_empty": -3.8}}, "dipole_e_Å": 0.06}, {"state": "GaCH₃ in the gas", "formula": "GaCH₃", "bonded_neighbours_Å": {"Ga1": "C2 2.02", "C2": "H5 1.10, H3 1.10, H4 1.10, Ga1 2.02"}, "bader_charges_e": {"Ga1": 0.51, "C2": -0.47}, "homo_lumo_gap_eV": {"r²SCAN+rVV10": 3.1, "HSE06-D3(BJ)": 3.63}}, {"state": "GaCH₃ on the surface", "formula": "Al₃₀GaAs₃₀CH₁₅", "forms_relaxed_by_dft": 3, "bonded_neighbours_Å": {"Ga73": "C74 1.96, Al8 2.58, As11 2.96, As10 3.00", "C74": "H77 1.09, H75 1.09, H76 1.09, Ga73 1.96"}, "bader_charges_e": {"Ga73": 0.32, "C74": -0.41}, "gap_eV": {"r²SCAN+rVV10": 1.82, "HSE06-D3(BJ)": 2.17}, "band_edges_from_the_vacuum_eV": {"r²SCAN+rVV10": {"highest_filled": -5.45, "lowest_empty": -3.64}, "HSE06-D3(BJ)": {"highest_filled": -5.66, "lowest_empty": -3.49}}, "dipole_e_Å": 0.27, "positions_Å": "Al8 4.01 5.65 15.23; As10 2.07 9.61 15.45; As11 5.94 9.61 15.44; Ga73 4.04 7.75 16.73; C74 4.03 8.63 18.49; H75 3.15 8.31 19.04; H76 4.92 8.34 19.04; H77 4.01 9.72 18.41"}]}, "run_times": ["relaxations with the learned potential PET-MAD and D3(BJ) (77 atoms): 120 s on 8 vCPUs (AMD EPYC).", "r²SCAN+rVV10 relaxation in our DFT code, with the learned potential PET-MAD choosing the steps, 4 runs (72 to 77 atoms): 78 to 249 s each on 16 vCPUs (AMD EPYC 9R45, Intel Xeon 6975P-C, Intel Xeon Platinum 8488C).", "r²SCAN+rVV10 single point in our DFT code, with a search for lower electronic states, 4 runs (72 to 77 atoms): 91 to 220 s each on 16 vCPUs (AMD EPYC, Intel Xeon).", "rev-vdW-DF2 single point in our DFT code, with a search for lower electronic states, 2 runs (72 to 77 atoms): 60 to 92 s each on 16 vCPUs (AMD EPYC, Intel Xeon).", "RPBE single point in our DFT code, with a search for lower electronic states, 2 runs (72 to 77 atoms): 50 to 59 s each on 16 vCPUs (AMD EPYC).", "HSE06-D3(BJ) single point in our DFT code, with a search for lower electronic states, 2 runs (72 to 77 atoms): 384 to 497 s each on 16 vCPUs (AMD EPYC).", "ωB97M-V single point in our DFT code, with a search for lower electronic states, 2 runs (72 to 77 atoms): 2,139 to 5,293 s each on 16 vCPUs (AMD EPYC, Intel Xeon).", "r²SCAN+rVV10 relaxation of a molecule in our DFT code, with the learned potential PET-MAD choosing the steps (5 atoms): 16 s on 8 vCPUs (AMD EPYC).", "r²SCAN+rVV10 single point of a molecule in our DFT code, with a search for lower electronic states (5 atoms): 24 s on 8 vCPUs (AMD EPYC).", "rev-vdW-DF2 single point of a molecule in our DFT code, with a search for lower electronic states (5 atoms): 12 s on 8 vCPUs (AMD EPYC).", "RPBE single point of a molecule in our DFT code, with a search for lower electronic states (5 atoms): 10 s on 8 vCPUs (AMD EPYC).", "HSE06-D3(BJ) single point of a molecule in our DFT code, with a search for lower electronic states (5 atoms): 21 s on 8 vCPUs (AMD EPYC).", "ωB97M-V single point of a molecule in our DFT code, with a search for lower electronic states (5 atoms): 65 s on 8 vCPUs (AMD EPYC)."]}